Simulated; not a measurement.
{"formula": "WMoSe2S2", "space_group": "P-6m2", "property": "point defect", "of": {"defect": "Dy on W's site"}, "method": {"name": "r²SCAN+rVV10 supercell at one k-point, searched from several starting structures in PBEsol, corrected for its size, and set against HSE06's band edges, with the 4f electrons of Dy held in the core, as many as Dy³⁺ has", "program": "VASP 6.6.1, with our DFT code for the band edges and the permittivity, and pydefect 0.10.1 for the correction", "known_error": "This sort of defect wasn't checked systematically, but donors' levels deeper than 0.1 eV were 0.4 eV from measured ones on average, and anion vacancies' 0.6 eV; any level at which the 4f shell of Dy gains or loses an electron is missing, and so is any charge that needs one; formation energies were 0.5 eV off for Schottky and Frenkel pairs, nearly all in halides, and a like calculation of neutral oxygen vacancies was 0.8 eV off."}, "notes": ["Charges from +1 to −1 were calculated, in a supercell of 54 atoms whose images lie 9.7 Å apart. There, at one mean-value k-point, away from Γ, VASP relaxed nine defect structures with PBEsol, and then, with r²SCAN+rVV10, the best at each charge that the defect held. A relaxation stops, often at its first step in the second functional, once it is predicted to gain under 4 meV more in the first or 8 meV in the second, and that gain is counted. One that runs out of steps may have up to 50 meV left. The size correction (after Kumagai and Oba) uses a static permittivity of 6.1 to 14.9 by axis.", "The 4f electrons of Dy are held in the core, so any band edge, level or trapping that they would bring is left out."], "caution": "Some of these results are doubtful; see the notes after them.", "structure": {"cell": {"a": 3.232, "c": 12.814}, "sites": [["W", "1a", 0, 0, 0], ["Mo", "1d", "1/3", "2/3", 0.5], ["Se", "2g", 0, 0, 0.3687], ["S", "2h", "1/3", "2/3", 0.1204]], "relaxed_in": "r²SCAN+rVV10", "starting_structure": "a calculated one from the Alexandria database"}, "values": {"host_band_gap_eV": 1.25, "stable_charges": null, "transition_levels": [{"charges": "0/-1", "above_valence_band_eV": null, "below_conduction_band_eV": null}], "formation_energy_with_fermi_level_at_valence_band_top_eV": {"0": null, "-1": null}, "formation_energy_with_fermi_level_in_mid_gap_eV": null, "growth_for_these_energies": {"favours_the_defect": "most", "chemical_potentials_from_elements_at_0_K_eV": {"Dy": -5.6, "W": -2.03}, "in_equilibrium_with": ["the phases into which the crystal would decompose, in its place", "elemental Se", "solid WS₂ from the Materials Project", "solid MoSe₂ from the Materials Project", "solid Dy₈Se₁₅ (structure by analogy)", "solid Mo₃Se₄S₂ from our own calculations"]}}, "ground_state": {"method": "r²SCAN+rVV10", "program": "our DFT code", "energy_above_hull_meV_per_atom": 13, "magnetic_order": "none"}, "notes_on_the_results": {"notes": ["Aligned by the mean electrostatic potential, HSE06's valence-band top lies 0.23 eV below r²SCAN+rVV10's, and its conduction-band bottom 0.10 eV above r²SCAN+rVV10's, whose gap is 0.93 eV with the supercell's settings. These values leave out spin–orbit coupling, which narrows the ground state's gap by 0.04 eV. Unless it is said below, a deep level stays put while those edges move, so its depth changes by that edge's shift.", "The level (0/−1) is shallow: no deeper state of its hole was found by a search that began in PBEsol, and a hydrogen-like model with a calculated band mass of 0.78 free-electron masses binds it by roughly 0.086 eV. It isn't clear whether one of its orbitals shifts with a band edge from r²SCAN to HSE06, which leaves its formation energy unsettled.", "At a charge of −1, it has 6 S at 2.60 Å, where W had 6 S at 2.42 Å.", "These energies put the crystal 13 meV per atom above its competing phases of other formulas, which is within the functional's error, so it is taken as level with them, which narrows the chemical potentials' range or fixes them.", "These numbers aren't settled, and are only for information. The charges that came out stable are 0 and −1. With the Fermi level at the valence-band top, the formation energy came out at 3.47 eV at a charge of 0 and 3.56 eV at −1. Counted from the valence-band top, the runs put the level (0/−1) at 0.09 eV. In mid-gap the formation energy came out at 2.93 eV.", "No charge more negative than −1 was calculated, though it may reach one, so a level may be missing, and the formation energy too high. This Dy has three valence electrons fewer than the W that it replaces, so the defect could take electrons as far as a charge of −3, and may well have further acceptor levels. Only the nearest neighbours are listed, so longer bonds may be left out.", "The remaining notes are on the crystal's structure and ground state.", "At its size, the gap in r²SCAN+rVV10 is typically 20 to 40% too narrow, by our tests, and can be under half the real one."]}, "run_times": {"this_property": ["Our DFT code, r²SCAN single point, 2 runs (6 atoms): 3 s (98 k-points) and 6 s (432 k-points) on 4 vCPUs (AMD EPYC).", "Our DFT code, r²SCAN single point with band energies, 3 runs (6 atoms): from 6 s (300 k-points, bands at 12 k-points) to 20 s (300 k-points, bands at 124 k-points) on 4 vCPUs, summing to 35 s.", "Our DFT code, HSE06 single point with band energies (6 atoms, 243 k-points, bands at 2 k-points): 54 s on 16 vCPUs (Intel Xeon).", "Our DFT code, HSE06 single point (6 atoms, 243 k-points): 59 s on 16 vCPUs (AMD EPYC).", "Our DFT code, r²SCAN DFPT Γ-point phonons, permittivity and Born charges with their ground state (6 atoms, 300 k-points, further k-points of its own for the field's response): 19 s on 16 vCPUs (AMD EPYC).", "pydefect, finite-size charge corrections, 9 runs: 2 to 3 s each on 4 vCPUs, summing to 23 s.", "Its runs, timed or not, include those on the perfect crystal, and any on an element, but not those behind its hull of competing phases."]}}